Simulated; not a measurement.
{"formula": "Ba2SrAl2As4", "space_group": "C2/m", "property": "Seebeck coefficient against doping and temperature", "of": {"carriers": "electrons"}, "method": {"name": "Boltzmann equation at a constant relaxation time, on r²SCAN's bands with spin–orbit coupling and without rVV10", "program": "The DFT code and BoltzTraP2 26.3.1", "known_error": "In our tests on 18 doped crystals with gaps under 1 eV in r²SCAN, it missed 76 measured coefficients by 24 μV/K in the median, and nine in ten by under 100."}, "notes": ["BoltzTraP2 interpolated the bands from 402 k-points that symmetry leaves distinct, and misses further points near the edges by about 1 meV.", "The undoped values hang on the gap, and the coefficient above all on the assumption that electrons and holes have the same relaxation time. At 300 K they hold only for a perfect crystal, since a real one's defects can outnumber so few carriers. At 300 K the coefficient can be tens of μV/K off, since the sums count no state over 18 kT from the Fermi level.", "Each mass is that of one parabolic band with as many electrons and the same conductivity or Seebeck coefficient. Those are of the electrons alone, and count the undoped crystal's own among them.", "While one sign of carrier conducts, the coefficient depends on how the relaxation time changes with energy, and not on its length. The second set of values has scattering in proportion to the density of states, which in doped crystals missed measurements by more, nearly always falling short, and sometimes had the wrong sign.", "Doping only moves the Fermi level in the static crystal's bands, which is crude at 10²¹ per cm³. Phonon drag and polarons are left out, and whether the crystal can be so doped or so heated isn't calculated."], "caution": "Some of these results are doubtful; see the notes after them.", "values": {"net_doping_per_cm3": [1e+18, 1e+19, 1e+20, 1e+21], "seebeck_coefficient_microvolt_per_K": {"300 K": [-398, -209, -73, null], "600 K": [-438, -303, -136, null], "900 K": [-189, -314, -185, -54]}, "seebeck_coefficient_with_scattering_by_density_of_states_microvolt_per_K": {"300 K": [-342, -159, -37, null], "600 K": [-415, -240, -78, null], "900 K": [-306, -276, -117, -22]}, "seebeck_coefficient_by_axis_microvolt_per_K": {"best conducting": {"300 K": [-401, -212, -76, null], "600 K": [-475, -310, -144, null], "900 K": [-314, -345, -194, -51]}, "second": {"300 K": [-388, -199, -60, null], "600 K": [-316, -280, -108, null], "900 K": [113, -189, -142, -75]}, "third": {"300 K": [-395, -206, -65, null], "600 K": [-368, -286, -109, null], "900 K": [-3, -236, -142, -101]}}, "conductivity_over_relaxation_time_1e18_per_ohm_m_s": {"300 K": [0.086, 0.85, 7.8, null], "600 K": [0.092, 0.8, 7.5, null], "900 K": [0.41, 0.87, 7.1, 51]}, "conductivity_over_relaxation_time_by_axis_1e18_per_ohm_m_s": {"best conducting": {"300 K": [0.19, 1.9, 18, null], "600 K": [0.21, 1.8, 18, null], "900 K": [0.85, 2.0, 17, 140]}, "second": {"300 K": [0.046, 0.44, 3.5, null], "600 K": [0.048, 0.38, 3.1, null], "900 K": [0.28, 0.39, 2.6, 8.2]}, "third": {"300 K": [0.021, 0.21, 1.8, null], "600 K": [0.023, 0.19, 1.6, null], "900 K": [0.11, 0.19, 1.3, 4.4]}}, "undoped_seebeck_coefficient_microvolt_per_K": {"300 K": -311, "600 K": -179, "900 K": -146}, "undoped_seebeck_coefficient_with_scattering_by_density_of_states_microvolt_per_K": {"300 K": -747, "600 K": -418, "900 K": -300}, "undoped_seebeck_coefficient_by_axis_microvolt_per_K": {"best conducting": {"300 K": -718, "600 K": -390, "900 K": -290}, "second": {"300 K": 300, "600 K": 200, "900 K": 166}, "third": {"300 K": 99, "600 K": 67, "900 K": 49}}, "undoped_conductivity_over_relaxation_time_1e18_per_ohm_m_s": {"300 K": 8.1e-05, "600 K": 0.038, "900 K": 0.39}, "undoped_conductivity_over_relaxation_time_by_axis_1e18_per_ohm_m_s": {"best conducting": {"300 K": 0.00014, "600 K": 0.071, "900 K": 0.77}, "second": {"300 K": 7.5e-05, "600 K": 0.032, "900 K": 0.28}, "third": {"300 K": 2.8e-05, "600 K": 0.012, "900 K": 0.11}}, "undoped_carriers_of_each_sign_per_cm3": {"300 K": 640000000000000.0, "600 K": 3.3e+17, "900 K": 3.6e+18}, "fermi_level_above_the_conduction_band_bottom_eV": {"300 K": [-0.05, 0.02, 0.15, null], "600 K": [-0.16, -0.04, 0.13, null], "900 K": [-0.19, -0.11, 0.09, 0.49]}, "conductivity_mass_in_electron_masses": {"300 K": [0.33, 0.33, 0.36, null], "600 K": [0.35, 0.35, 0.38, null], "900 K": [0.38, 0.38, 0.4, 0.55]}, "seebeck_mass_in_electron_masses": {"300 K": [0.48, 0.48, 0.54, null], "600 K": [0.52, 0.52, 0.58, null], "900 K": [0.57, 0.57, 0.61, 0.6]}, "highest_power_factor_over_relaxation_time_1e10_W_per_m_K2_s": {"300 K": 4.5, "600 K": 15, "900 K": 27}, "doping_at_that_power_factor_per_cm3": {"300 K": 4e+20, "600 K": 3e+20, "900 K": 3e+20}, "seebeck_coefficient_at_that_power_factor_microvolt_per_K": {"300 K": -39, "600 K": -89, "900 K": -127}, "with_a_coefficient_of_at_least_100_microvolt_per_K": {"highest_power_factor_over_relaxation_time_1e10_W_per_m_K2_s": {"300 K": 4.4, "600 K": 15}, "doping_at_that_power_factor_per_cm3": {"300 K": 4e+19, "600 K": 2e+20}, "seebeck_coefficient_at_that_power_factor_microvolt_per_K": {"300 K": -122, "600 K": -100}}, "gap_of_these_bands_eV": 0.52}, "structure": {"cell": {"a": 16.29, "b": 4.175, "c": 7.9, "beta": 110.69}, "sites": [["Ba", "4i", 0.124, 0, 0.5448], ["Sr", "2a", 0, 0, 0], ["Al", "4i", 0.3281, 0, 0.0263], ["As", "4i", 0.2123, 0, 0.1781], ["As", "4i", 0.4707, 0, 0.2592]], "relaxed_in": "r²SCAN+rVV10", "starting_structure": "a calculated one from the Alexandria database"}, "ground_state": {"method": "r²SCAN+rVV10", "program": "dft", "energy_above_hull_meV_per_atom": 25, "magnetic_order": "none"}, "notes_on_the_results": {"notes": ["The undoped crystal's own electrons and holes change the coefficient by 10 μV/K or more up to 10¹⁸ per cm³ at 600 K and up to 10¹⁹ at 900 K, and the second set's often at heavier doping and lower temperature too. Those values hang on the gap, and on giving electrons and holes the same relaxation time. r²SCAN usually makes a gap too narrow. HSE06 gives these bands a gap of 0.76 eV.", "The bands have a gap of 0.52 eV, against a gap of 0.53 eV without spin–orbit coupling.", "Within 0.3 eV of their bottom, the conduction bands have minima at the zone-boundary point k = (1, 0, 0) (one valley). Here k is in the reciprocal axes of the conventional cell. Valleys with a barrier of under 15 meV between them count as one.", "A null Seebeck coefficient at one doping is where the Fermi level would lie over 0.5 eV beyond the gap, which wasn't calculated.", "The values without an axis are for grains of all orientations side by side. In so low a symmetry the axes are the conductivity's principal ones, which are found anew at each doping and temperature. It can conduct under 5% as well along the third as it does at best, so the coefficient there is of little use, and a few carriers of the other sign can set it.", "The highest power factor is sought among the dopings of 10¹⁷ to 10²¹ per cm³ that give the coefficient the carriers' own sign, and leave the Fermi level within 0.5 eV of the gap. At 300 and 600 K its coefficient is under 100 μV/K in size, so the carriers' own conduction of heat would leave a poor thermoelectric.", "The remaining notes are on the crystal's structure and ground state.", "At its size, the gap in r²SCAN+rVV10 is typically 20 to 40% too narrow, by our tests, and can be under half the real one."]}, "run_times": {"this_property": ["r²SCAN single point, 2 runs (9 atoms): 10 s (36 k-points) and 16 s (160 k-points) on 4 vCPUs (AMD EPYC).", "r²SCAN single point with band energies (9 atoms, 96 k-points, bands at 178 k-points): 13 s on 16 vCPUs (AMD EPYC).", "r²SCAN single point with band energies, 2 runs (9 atoms, 96 k-points): 18 s (bands at 32 k-points) and 19 s (bands at 37 k-points) on 4 vCPUs (AMD EPYC).", "r²SCAN+SOC single point with band energies, 3 runs (9 atoms, 80 k-points): from 26 s (bands at 50 k-points) to 62 s (bands at 155 k-points) on 16 vCPUs (AMD EPYC), summing to 2.4 min.", "BoltzTraP2, band interpolation and Boltzmann transport (9 atoms, 7 bands, 402 irreducible k-points): 5 s on 4 vCPUs (AMD EPYC).", "BoltzTraP2, band interpolation and search for valleys (9 atoms, 7 bands, 402 irreducible k-points): 3 s on 4 vCPUs (AMD EPYC).", "Together these used 46 vCPU-minutes."]}}